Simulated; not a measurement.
{"formula": "SrCuAu2", "space_group": "R-3m", "property": "optical response and colour of a metal", "method": {"name": "r²SCAN", "program": "dft", "known_error": "In our tests on 21 metals, its reflectance near 633 nm missed the measured one by 4 percentage points in the median, but by 19 to 28 in copper, TiN and AuAl₂, and in an earlier test by 38 in VN."}, "notes": ["The spectrum is that of independent particles, without local fields or spin–orbit coupling. The free electrons' damping isn't calculated, but taken as 0.1 eV. The transitions between bands are smeared by 0.1 eV, and their lifetimes, which would smooth peaks and dips, are left out.", "A reflectance is a flat surface's at normal incidence, and the colour is that of its mirror reflection in daylight. They and ε are means over polarisations. The film is free-standing and has that mean ε, and the sunlight is AM1.5G. The sphere is far smaller than the wavelength, and a value for a range is a mean over photon energy.", "r²SCAN puts the filled d bands of Cu and Au too high, so any transitions from them begin too low, in a true metal by some tenths of an eV.", "The lowest plasmon is taken as the first energy at which ε₁ rises through zero with an ε₂ under 2, or under 5 if that zero is sharp. The strongest peak of energy loss can lie far higher."], "structure": {"cell": {"a": 4.457, "c": 15.803}, "sites": [["Sr", "3a", 0, 0, 0], ["Cu", "3b", 0, 0, 0.5], ["Au", "6c", 0, 0, 0.2055]], "relaxed_in": "r²SCAN", "starting_structure": "a calculated one from the Alexandria database"}, "values": {"unscreened_plasma_energy_of_free_electrons_eV": 4.9, "least_unscreened_plasma_energy_over_polarisations_eV": 2.79, "polarisation_of_plasmon_and_onset": "across c", "lowest_plasmon_eV": 7.29, "interband_onset_eV": null, "reflectance_percent": {"450 nm": 48, "550 nm": 53, "633 nm": 65, "650 nm": 67}, "permittivity_at_633_nm": {"ε1": -9.3, "ε2": 9.0}, "interband_ε2": {"0.5 eV": 18, "0.75 eV": 44, "1 eV": 39, "1.25 eV": 27, "1.5 eV": 22, "2 eV": 8.3, "3 eV": 7.7, "5 eV": 4.2}, "plasmonic_quality_−ε1/ε2_at_633_nm": 1.0, "colour_CIELAB": {"L*": 79, "a*": 5, "b*": 7, "C*": 9}, "sunlight_absorbed_by_an_opaque_piece_percent": 38, "daylight_through_a_10_nm_film_percent": 44, "width_of_hyperbolic_range_eV": 0.0, "absorption_of_a_small_sphere_in_water_um2_per_um3": {"400 to 700 nm": 25, "700 to 1350 nm": 4.1}, "mean_interband_ε2_from_800_to_2500_nm": 33}, "ground_state": {"method": "r²SCAN", "program": "dft", "energy_above_hull_meV_per_atom": 98, "magnetic_order": "none"}, "notes_on_the_results": {"notes": ["The free electrons' plasma energy is 4.90 eV (5.7 across c and 2.8 along c). The plasmon is given for light polarised across c, where the crystal conducts best. With the transitions between bands, the lowest plasmon lies at 7.29 eV, where that polarisation's ε₁ rises through zero and ε₂, with the free electrons' part, is 1.9. By axis, the lowest plasmons are: 7.29 eV across c and none under 8 eV (a zero at 0.57 eV is too damped) along c.", "Up to 8 eV, the mean ε₂ of the transitions between bands has a local peak of 43 at 0.8 eV. For light polarised across c, the ε₂ of the transitions between bands is already over 1 at 0.3 eV, the lowest energy that is looked at, so no onset is given. A clear window, in which it stays under 1 just above the plasmon, is looked for only where the plasmon lies under 5 eV.", "At 633 nm, by axis, ε is −13 + 9.6i across c and −2.3 + 7.9i along c. Depending on the polarisation, it reflects 74% across c and 46% along c, a contrast of 29 points by the unrounded values.", "Between 0.5 and 5 eV, a small sphere of it in water absorbs with its most prominent peak at 4.12 eV, where its cross-section for each volume is 97 μm² per μm³ and ε is −2.7 + 3.2i for the polarisation that absorbs most. The sphere's plasmon needs ε₁ near −3.5 and a small ε₂.", "From 2.15 eV to 5.92 eV, ε₁ is negative for one polarisation and positive for another, and that is the widest of several such stretches. But to count as hyperbolic it has to be larger in size than ε₂ in both, and no such range is 0.05 eV wide. Within that stretch it comes nearest at 3.48 eV, where ε is −5.3 + 4.9i across c and 3.8 + 4.1i along c."]}, "run_times": {"this_property": ["r²SCAN single point with independent-particle optics (4 atoms, 700 k-points, 175-point k-mesh for the optics, 67 bands, k·p interpolation between the k-points): 52 s on 4 vCPUs (Intel Xeon)."]}}